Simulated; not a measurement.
{"formula": "Ni5Al6", "space_group": "Immm", "property": "relaxed structure and formation energy", "method": {"name": "r²SCAN", "program": "dft", "known_error": "On alloys and other crystals with few anions or none in our tests, it missed measured formation enthalpies by 0.05 eV per atom and volumes by 1.5% on average. Its competing phases and elements may have used one too. Put on one zero, their energies agreed within 0.13 meV per atom in nine of ten, but about one magnetic run in fifty ended in another state."}, "notes": ["A learned potential took the relaxation's first steps, and DFT finished it. No distortion of lower symmetry was looked for, except any that an order of spins or orbitals brings, so the crystal may be unstable against one.", "The hull is built from a list of measured and predicted phases of these elements, in the same method. Most of those were relaxed by a learned potential and then loosely by DFT, which in a few left the potential's cell as it was.", "In our tests the cohesive energies of 22 transition metals missed by 0.4 eV per atom on average, and a compound carries its elements' errors in proportion.", "The states at the Fermi level are averaged over about 0.1 eV.", "A label such as Ni1 counts that element's sites, in the structure's order.", "The formation energy is relative to ferromagnetic fcc Ni and fcc Al.", "Our list of phases has no other structure of this formula, so none was compared."], "structure": {"cell": {"a": 4, "b": 5.769, "c": 11.925}, "sites": [["Ni", "2a", 0, 0, 0], ["Ni", "4i", 0, 0, 0.326], ["Ni", "4j", 0.5, 0, 0.1666], ["Al", "4h", 0, 0.2364, 0.5], ["Al", "8l", 0, 0.2574, 0.1615]], "relaxed_in": "r²SCAN", "before_relaxation": {"source": "a calculated one from the Alexandria database", "space_group": "Immm", "cell": {"a": 4.047, "b": 5.813, "c": 12.025}, "sites": [["Ni", "2a", 0, 0, 0], ["Ni", "4i", 0, 0, 0.3266], ["Ni", "4j", 0.5, 0, 0.1668], ["Al", "4h", 0, 0.2365, 0.5], ["Al", "8l", 0, 0.2577, 0.1612]]}}, "values": {"formation_energy_eV_per_atom": -0.637, "energy_above_hull_meV_per_atom": 24, "cohesive_energy_eV_per_atom": 4.71, "band_gap_eV": 0.0, "states_at_fermi_level_per_eV_per_atom": 0.41, "unenhanced_sommerfeld_coefficient_mJ_per_K2_per_mol_of_atoms": 0.97, "density_g_per_cm3": 5.5, "volume_Å3_per_atom": 12.51, "magnetic_order": "none", "dimensions_of_bonding": 3, "is_polar": false, "nearest_neighbours_Å": {"Ni–Al": 2.43}, "neighbours": {"Ni1": "8 Al (4 at 2.43 and 4 at 2.51 Å) and 4 Ni at 2.82 Å [distorted cuboctahedron]", "Ni2": "8 Al (4 at 2.45, 2 at 2.46 and 2 at 2.48 Å) and 4 Ni (2 at 2.76 and 2 at 2.89 Å) [distorted anticuboctahedron]", "Ni3": "8 Al (2 at 2.48, 4 at 2.49 and 2 at 2.50 Å) and 6 Ni (2 at 2.76, 2 at 2.82 and 2 at 2.89 Å)", "Al1": "6 Ni (2 at 2.48, 2 at 2.50 and 2 at 2.51 Å) and 5 Al (1 at 2.73 and 4 at 2.78 Å)", "Al2": "7 Ni at 2.43 to 2.49 Å and 3 Al (2 at 2.78 and 1 at 2.80 Å)"}, "lowest_mixture_of_other_formulas": [{"formula": "Ni3Al4", "space_group": "Ia-3d", "share_of_atoms": 0.636, "formation_energy_eV_per_atom": -0.654, "structure_is_from": "the Materials Project"}, {"formula": "NiAl", "space_group": "Pm-3m", "share_of_atoms": 0.364, "formation_energy_eV_per_atom": -0.676, "structure_is_from": "the Materials Project"}], "energy_above_that_mixture_meV_per_atom": 24}, "notes_on_the_results": {"notes": ["The relaxed crystal is itself among the listed phases, one from Alexandria.", "No lower state came from starting with parallel or opposed spins."]}, "run_times": {"relaxation_and_ground_state": ["The learned potential PET-OMat, first guess at the structure, which DFT may not use (11 atoms): 7 s on 4 vCPUs (Intel Xeon).", "r²SCAN single point, 14 runs: from 6 s (11 atoms, 240 k-points, light settings) to 52 s (22 atoms, 120 k-points, spin-polarised, light settings) on 4 vCPUs, summing to 3.9 min.", "r²SCAN single point (22 atoms, 162 k-points, spin-polarised, light settings): 3 s on one H100 GPU.", "r²SCAN relaxation, 2 runs (11 atoms): 27 s (320 k-points, 5 steps) and 42 s (648 k-points, 4 steps) on 4 vCPUs.", "r²SCAN single point with band energies (11 atoms, 320 k-points, bands at 249 k-points): 10 s on 16 vCPUs (Intel Xeon 6975P-C).", "Together these used 23 vCPU-minutes and 3 s of an H100."]}}